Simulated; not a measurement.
{"formula": "TiTcRhGe", "space_group": "F-43m", "property": "refractive index and optical absorption", "method": {"name": "r²SCAN by independent particles, moved to HSE06's gap, without excitons, local fields, phonons or spin–orbit coupling", "program": "dft"}, "notes": ["The onsets share the error of HSE06's gap. In our tests on 13 compounds of Ru, Rh or Os without moments, to which it gave under 2.3 eV, HSE06's gap was always wider than the measured one, by 0.35 eV on average.", "The remaining notes are on the crystal's structure and ground state.", "In an intermetallic compound, boride, carbide or silicide of a transition metal, the gap in r²SCAN can be too wide as well as too narrow."], "caution": "Some of these results are doubtful; see the notes after them.", "values": {"refractive_index_at_long_wavelengths": 5.22, "electronic_permittivity": 27.2, "refractive_index_at_589_nm": 6.03, "abbe_number": null, "onset_of_direct_absorption_at_1_per_μm_eV": 0.68, "onset_above_band_gap_eV": 0.07, "onset_of_direct_absorption_at_10_per_μm_eV": 1.59, "direct_absorption_at_589_nm_per_μm": 28, "efficiency_of_an_ideal_solar_cell_0.5_μm_thick_by_direct_absorption_percent": 19.0}, "structure": {"cell": {"a": 6.078}, "sites": [["Ti", "4a", 0, 0, 0], ["Tc", "4c", 0.25, 0.25, 0.25], ["Rh", "4d", 0.75, 0.75, 0.75], ["Ge", "4b", 0.5, 0.5, 0.5]], "relaxed_in": "r²SCAN", "starting_structure": "a calculated one from the Alexandria database"}, "ground_state": {"method": "r²SCAN", "program": "dft", "energy_above_hull_meV_per_atom": 0, "magnetic_order": "none"}, "notes_on_the_results": {"notes": ["The shift to HSE06's gap, of 0.47 eV, is probably set by d or f levels. It would then be false for the other transitions, and this spectrum far from the real one.", "Every transition is moved up by 0.47 eV, which makes the least direct gap 0.68 eV, as in HSE06. The band gap in HSE06 is 0.61 eV, and without phonons nothing is absorbed between the two.", "The transition across r²SCAN's least direct gap, at Γ, is allowed: its Kane energy 2|p|²/m is 1.81 eV, as a mean over polarisations. Several states lie at each end, and the Kane energy is summed over those at one end.", "Up to 8 eV, the mean ε₂, smoothed by 0.1 eV, has peaks of 37 at 3.4 eV and 17 at 5.2 eV.", "Light of 589 nm lies above the direct gap, so the index there is the real part of a complex one, which we haven't tested and which can change fast with the wavelength. The index rises by 0.2911 from 656 to 486 nm, for an Abbe number of 17.3, which doesn't count, since the crystal absorbs at or near those wavelengths.", "Sunlight (AM1.5G) offers 61.9 mA/cm² above the band gap of 0.61 eV, of which a film 500 nm thick on a mirror, with no reflection at its front, absorbs 60.9 by direct transitions. With only the radiative loss of a perfect absorber with that gap, a film's efficiency would be 19.0%. That is as uncertain as the absorption near the edge.", "The shift exceeds the gap that it corrects, so the strength of the absorption near the edge is uncertain."], "on_the_method": {"known_error": "In our test on pyrite, in which so large a shift was set by d levels, this method put the edge of absorption over 1 eV too high."}}, "run_times": {"this_property": ["HSE06 single point with band energies, 2 runs (4 atoms, 7×7×7 k-mesh): 7 s (bands at 3 k-points) and 8 s (bands at 2 k-points) on 16 vCPUs (AMD EPYC).", "r²SCAN single point with independent-particle optics (4 atoms, 8×8×8 k-mesh, 57 bands, k·p interpolation between the k-points): 23 s on 4 vCPUs (Intel Xeon).", "r²SCAN single point with independent-particle optics (4 atoms, 8×8×8 k-mesh, 1 k-point for the optics, 21 empty bands): 9 s on 4 vCPUs (Intel Xeon).", "Together these used 6.1 vCPU-minutes."]}}